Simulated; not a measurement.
{"formula": "Cr2GaN", "space_group": "P6_3/mmc", "property": "pair of antisites", "of": {"defect": "Cr and Ga on each other's sites", "charge": 0}, "method": {"name": "r²SCAN supercell, relaxed in a fixed cell", "program": "dft", "known_error": "It wasn't checked against measurement; in our tests larger cells changed it by up to 0.52 eV, and may change it by more where the two atoms aren't neighbours or leave their sites."}, "notes": ["The remaining notes are on the crystal's structure and ground state.", "r²SCAN can give a metal moments that are too large, or that the real one lacks, and can choose the wrong order."], "caution": "The crystal's structure or ground state is in some doubt; see the notes after the results.", "structure": {"cell": {"a": 2.881, "c": 12.941}, "sites": [["Cr", "4f", "1/3", "2/3", 0.5898], ["Ga", "2c", "1/3", "2/3", 0.25], ["N", "2a", 0, 0, 0]], "relaxed_in": "r²SCAN", "starting_structure": "a calculated one from the Materials Project"}, "values": {"energy_to_exchange_two_nearby_atoms_eV": null}, "ground_state": {"method": "r²SCAN", "program": "dft", "energy_above_hull_meV_per_atom": 32, "magnetic_order": "antiferromagnetic"}, "notes_on_the_results": {"notes": ["Its energy isn't settled. The crystal itself has a lower form, into which the defect lets it relax. With both atoms back on their own sites, the supercell of 96 atoms relaxes to 5 meV per atom under the crystal, or 0.47 eV in all. There N has moved furthest, by 0.06 Å, and to within 0.1 Å the space group is Cmcm. In a metal, so small a gain may come from the sampling of k-points. In a supercell of 96 atoms that repeats every 9.7 Å, the calculation gave 2.19 eV for the exchange of Cr–Ga (2.63 Å). The swap is set against the supercell relaxed without it, which lies 0.47 eV under the undistorted crystal. The cell's net moment changed by 4.25 μB. A lone swap's energy in this crystal may be very different, so nothing here counts as a value. A learned potential (PET-OMat) gave DFT its first guess.", "The remaining notes are on the crystal's structure and ground state.", "In its magnetic order, a distortion strains the crystal by up to 3.0% and shifts atoms by up to 0.06 Å, which is averaged out in the structure that is given."]}, "run_times": {"this_property": ["The learned potential PET-OMat, relaxations of a supercell with an antisite pair (96 atoms, 2 defect positions): 49 s on 16 vCPUs (AMD EPYC).", "r²SCAN relaxation in a fixed cell, 3 runs (96 atoms, 3×3×3 k-mesh, spin-polarised): from 4.7 min (5 steps) to 8.8 min (7 steps) on 16 vCPUs (AMD EPYC), summing to 19 min.", "r²SCAN single point, 5 runs (spin-polarised): from 29 s (16 atoms, 864 k-points) to 11 min (96 atoms, 144 k-points) on 16 vCPUs (AMD EPYC), summing to 30 min.", "r²SCAN single point (16 atoms, 162 k-points, spin-polarised): 25 s on 4 vCPUs (AMD EPYC).", "Together these used 13 vCPU-hours.", "Its runs, timed or not, include those on the perfect crystal."]}}